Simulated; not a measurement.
{"formula": "AgSnO(AsO4)", "space_group": "C2/c", "property": "electronic permittivity and Born charges", "method": {"name": "HSE06 perturbation theory, with the ions held, on the structure from r²SCAN", "program": "dft", "known_error": "In our tests of HSE06 on 19 crystals without moments, the electronic permittivity was typically 2% from the measured one, and at worst 35% too low."}, "notes": ["The indices and the reflectance, at normal incidence, hold well below the gap and above the vibrations, and the polarisability is by Clausius and Mossotti's relation. A single permittivity is a mean over directions, and the single index and the reflectance follow from the mean electronic permittivity. The principal indices are listed lowest first, and the birefringence is their spread.", "Tensors have x along a and y in the plane of a and b, and a Born tensor is that of the atom at its site's listed position, with a row for each direction of the field. An element's sites are numbered in the structure's order.", "The structure's stability wasn't tested in HSE06.", "The values leave out spin–orbit coupling.", "The remaining notes are on the crystal's structure and ground state.", "r²SCAN puts Cu's and Ag's filled d levels too high, so such a compound's gap is typically 0.8 to 1.5 eV too narrow, and can close."], "caution": "Some of these results are doubtful; see the notes after them.", "values": {"electronic_permittivity": 3.57, "refractive_index": 1.89, "principal_refractive_indices": [1.869, 1.881, 1.918], "birefringence": 0.049, "reflectance_below_the_gap": 0.095, "electronic_polarisability_Å3_per_formula_unit": 11.6, "electronic_permittivity_tensor": [[3.49, 0, 0.01], [0, 3.68, 0], [0.01, 0, 3.54]], "born_charges_e": [{"site": "Ag", "mean": 1.36, "tensor": [[1.32, 0, 0.08], [0, 1.58, 0], [0.07, 0, 1.17]]}, {"site": "Sn", "mean": 4.46, "tensor": [[4.38, 0.46, -0.21], [0.48, 4.45, -0.17], [0.5, 0.08, 4.56]]}, {"site": "As", "mean": 3.7, "tensor": [[3.52, 0, 0.41], [0, 4.06, 0], [-0.42, 0, 3.53]]}, {"site": "O1", "mean": -1.91, "tensor": [[-1.54, 0, 0.59], [0, -1.73, 0], [0.46, 0, -2.46]]}, {"site": "O2", "mean": -1.89, "tensor": [[-1.66, 0.37, 0.28], [0.36, -2.29, -0.61], [0.33, -0.55, -1.74]]}, {"site": "O3", "mean": -1.91, "tensor": [[-2.18, -0.59, -0.72], [-0.53, -1.89, -0.36], [-0.63, -0.36, -1.66]]}]}, "structure": {"cell": {"a": 6.998, "b": 9.05, "c": 7.32, "beta": 114.95}, "sites": [["Ag", "4e", 0, 0.3321, 0.25], ["Sn", "4a", 0, 0, 0], ["As", "4e", 0, 0.6819, 0.25], ["O", "4e", 0, 0.0788, 0.25], ["O", "8f", 0.1032, 0.2114, 0.6235], ["O", "8f", 0.1838, 0.4315, 0.9159]], "relaxed_in": "r²SCAN", "starting_structure": "a calculated one from the Alexandria database"}, "ground_state": {"method": "r²SCAN", "program": "dft", "energy_above_hull_meV_per_atom": 2, "magnetic_order": "none"}, "notes_on_the_results": {"notes": ["Where the gap without exact exchange is narrow or closed, as it is here, HSE06's electronic permittivity can be far off."]}, "run_times": {"this_property": ["HSE06 single point (16 atoms, 45 k-points): 38 s on 16 vCPUs (Intel Xeon).", "HSE06 DFPT permittivity and Born charges with their ground state (16 atoms, 45 k-points, further k-points of its own for the field's response): 3.1 min on 16 vCPUs (Intel Xeon).", "Together these used 61 vCPU-minutes."]}}